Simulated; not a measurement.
{"formula": "Cu2MgTiS4", "space_group": "I-42m", "property": "electronic permittivity and Born charges", "method": {"name": "HSE06 perturbation theory, with the ions held, on the structure from r²SCAN", "program": "dft", "known_error": "In our tests of HSE06 on 19 crystals without moments, the electronic permittivity was typically 2% from the measured one, and at worst 35% too low."}, "notes": ["The indices and the reflectance, at normal incidence, hold well below the gap and above the vibrations, and the polarisability is by Clausius and Mossotti's relation. A single permittivity is a mean over directions, and the single index and the reflectance follow from the mean electronic permittivity. The principal indices are listed lowest first, and the birefringence is their spread.", "Tensors have x along a and y in the plane of a and b, and a Born tensor is that of the atom at its site's listed position, with a row for each direction of the field.", "The structure's stability wasn't tested in HSE06.", "The remaining notes are on the crystal's structure and ground state.", "r²SCAN puts Cu's and Ag's filled d levels too high, so such a compound's gap is typically 0.6 to 1.1 eV too narrow, and can close."], "caution": "Some of these results are doubtful; see the notes after them.", "structure": {"cell": {"a": 5.466, "c": 10.481}, "sites": [["Cu", "4d", 0, 0.5, 0.25], ["Mg", "2a", 0, 0, 0], ["Ti", "2b", 0, 0, 0.5], ["S", "8i", 0.2373, 0.2373, 0.3694]], "relaxed_in": "r²SCAN", "starting_structure": "a calculated one from the Alexandria database"}, "values": {"electronic_permittivity": 7.09, "refractive_index": 2.66, "principal_refractive_indices": [2.582, 2.582, 2.816], "birefringence": 0.234, "reflectance_below_the_gap": 0.206, "electronic_polarisability_Å3_per_formula_unit": 25.0, "electronic_permittivity_tensor": [[6.67, 0, 0], [0, 6.67, 0], [0, 0, 7.93]], "born_charges_e": [{"site": "Cu", "mean": 0.73, "tensor": [[0.7, -0.06, 0], [0.06, 0.7, 0], [0, 0, 0.78]]}, {"site": "Mg", "mean": 2.22, "tensor": [[2.59, 0, 0], [0, 2.59, 0], [0, 0, 1.48]]}, {"site": "Ti", "mean": 3.68, "tensor": [[3.25, 0, 0], [0, 3.25, 0], [0, 0, 4.54]]}, {"site": "S", "mean": -1.84, "tensor": [[-1.81, -0.86, 0.48], [-0.86, -1.81, 0.48], [0.83, 0.83, -1.9]]}]}, "ground_state": {"method": "r²SCAN", "program": "dft", "energy_above_hull_meV_per_atom": 45, "magnetic_order": "none"}, "notes_on_the_results": {"notes": ["Where the gap without exact exchange is narrow or closed, as it is here, HSE06's electronic permittivity can be far off."]}, "run_times": {"this_property": ["HSE06 single point (8 atoms, 75 k-points): 9 s on 16 vCPUs (AMD EPYC).", "HSE06 DFPT permittivity and Born charges with their ground state (8 atoms, 75 k-points, further k-points of its own for the field's response): 99 s on 16 vCPUs (Intel Xeon).", "Together these used 29 vCPU-minutes."]}}